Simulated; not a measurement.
{"formula": "Ra3CoN3", "space_group": "P6_3/m", "property": "electric field gradients and quadrupole couplings", "method": {"name": "r²SCAN", "program": "dft", "known_error": "In our tests on 74 crystals, none a known magnet or with a U, 83 quadrupole couplings lay typically 10% from the measured ones, but small ones can be far off, and in four salts with nearly degenerate d orbitals Fe's Mössbauer splittings were mostly 1.6 to 3 times too large."}, "notes": ["The gradients are for atoms at rest. Vzz is the tensor's principal value of largest size. A coupling is the size of eQVzz/h, for the isotope's tabulated quadrupole moment Q (Stone, IAEA, INDC(NDS)-0833, 2021).", "We haven't compared a gradient at Ra with measurement, so the known error doesn't cover it.", "The gradients are those of the magnetic state, whose order, uneven filling of the orbitals or slight distortion can give a site a gradient or an asymmetry that the structure's symmetry forbids. Where it makes a site's atoms differ, the largest is given. An NQR line leaves out the hyperfine field of that order, which would split it.", "The values leave out spin–orbit coupling.", "The remaining notes are on the crystal's structure and ground state.", "One compound that might be among its lowest competing phases, RaCoN (structure by analogy, space group Pnma, with 60 atoms in its primitive cell), went uncalculated, so the energy above the hull may be too low.", "Nearly all the compounds of Ra from which the hull is built are copies of like elements' compounds, so a missing competing phase is likelier than usual.", "r²SCAN can give a metal moments that are too large, or that the real one lacks, and can choose the wrong order."], "caution": "Some of these results are doubtful; see the notes after them.", "values": {"sites": {"Ra": {"Vzz_1e21_V_per_m2": 23.0, "asymmetry": 0.36}, "Co": {"Vzz_1e21_V_per_m2": 4.97, "asymmetry": 0.0, "Vzz_axis": "along c", "isotope": "59Co", "quadrupole_coupling_size_MHz": 50.5, "highest_NQR_line_MHz": 10.8}, "N": {"Vzz_1e21_V_per_m2": -0.87, "asymmetry": 0.75, "isotope": "14N", "quadrupole_coupling_size_MHz": 0.43, "highest_NQR_line_MHz": 0.403}}}, "structure": {"cell": {"a": 8.494, "c": 5.596}, "sites": [["Ra", "6h", 0.3624, 0.0698, 0.25], ["Co", "2c", "1/3", "2/3", 0.25], ["N", "6h", 0.1333, 0.6811, 0.25]], "relaxed_in": "r²SCAN", "starting_structure": "a guess, made by putting other elements into another crystal's structure, with its cell estimated from like compounds, by learned potentials and a fit to DFT's volumes"}, "ground_state": {"method": "r²SCAN", "program": "dft", "energy_above_hull_meV_per_atom": 0, "magnetic_order": "antiferromagnetic"}, "notes_on_the_results": {"notes": ["By Löwdin's projections, Co's d orbitals hold 7.34 electrons, and dxy + dx²−y² − (dxz + dyz)/2 − dz² is −0.45, with z along the axis of Vzz. These counts move charge from anions to cations, so they compare only between sites with like neighbours, and to about 0.03 electron. A positive imbalance makes Vzz more positive, but uneven p orbitals, which aren't counted, often outweigh it.", "At Ra and N, a coarser mesh of k-points may change the gradient by up to a quarter, or by 0.04 × 10²¹ V/m² where it is small.", "The remaining notes are on the crystal's structure and ground state.", "A non-collinear magnetic order, of which none was calculated, is likely to be lower."]}, "run_times": {"this_property": ["r²SCAN single point with electric field gradients, 2 runs (28 atoms, spin-polarised): 86 s (144 k-points) and 2.0 min (81 k-points) on 16 vCPUs (Intel Xeon).", "r²SCAN single point (28 atoms, 150 k-points, spin-polarised): 1.8 min on 16 vCPUs (Intel Xeon).", "Together these used 83 vCPU-minutes."]}}